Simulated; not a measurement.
{"formula": "LaPd2Sb2", "space_group": "I4/mmm", "property": "plasma frequency and Fermi velocity", "method": {"name": "r²SCAN", "program": "The DFT code and BoltzTraP2 26.3.1", "known_error": "In our tests on 28 metals, its plasma frequencies missed the measured ones by 13% in the median and were mostly too high, most of all in the magnets Fe and FeSn, at 1.7 and 2.6 times the measured."}, "notes": ["BoltzTraP2 interpolated the bands from 161 irreducible k-points. The sums over the Fermi surface are at 300 K, without spin–orbit coupling. The plasma frequency is Drude's, unscreened. All electrons are taken to have one mean free path λ, which isn't calculated. Correlations that make electrons heavier are left out."], "caution": "The crystal's structure or ground state is in some doubt; see the notes after the results.", "values": {"plasma_frequency_eV": 4.08, "rms_fermi_velocity_1e5_m_per_s": 6.79, "resistivity_times_mean_free_path_1e-16_ohm_m2": 20.8, "lowest_plasma_frequency_eV": 3.92, "highest_plasma_frequency_eV": 4.39, "resistivity_times_mean_free_path_along_best_axis_1e-16_ohm_m2": 16.7, "resistivity_times_mean_free_path_along_worst_axis_1e-16_ohm_m2": 23.7}, "structure": {"cell": {"a": 4.557, "c": 11.125}, "sites": [["La", "2a", 0, 0, 0], ["Pd", "4d", 0, 0.5, 0.25], ["Sb", "4e", 0, 0, 0.3724]], "relaxed_in": "r²SCAN", "starting_structure": "a calculated one from the Alexandria database"}, "ground_state": {"method": "r²SCAN", "program": "dft", "energy_above_hull_meV_per_atom": 39, "magnetic_order": "none"}, "notes_on_the_results": {"notes": ["The plasma frequency is 3.92 eV in the ab plane and 4.39 along c, with a root mean square of 4.08. On their own k-mesh, these sums have 0.32 states per eV and atom at the Fermi level.", "The resistivity times λ is 23.7 × 10⁻¹⁶ Ω m² in the ab plane and 16.7 along c, with a harmonic mean of 20.8.", "The remaining notes are on the crystal's structure and ground state.", "The crystal lies 39 meV per atom above another structure of this formula, one from the Materials Project in space group P4/nmm."]}, "run_times": {"this_property": ["r²SCAN single point with band energies, 3 runs (5 atoms, 400 k-points): from 10 s (bands at 66 k-points) to 41 s (bands at 320 k-points) on 4 vCPUs (Intel Xeon), summing to 83 s.", "BoltzTraP2, band interpolation and Boltzmann transport, 2 runs (5 atoms, 4 bands): 5 s (66 irreducible k-points) and 7 s (161 irreducible k-points) on 4 vCPUs (AMD EPYC).", "Together these used 6.3 vCPU-minutes."]}}